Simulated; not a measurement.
{"formula": "Pb7O4(BO3)Br3", "space_group": "C2/c", "property": "relaxed structure and ground state", "method": {"name": "r²SCAN", "program": "ABINIT 10.8.3", "in_general": "The crystal is relaxed with density functional theory in ABINIT, a plane-wave PAW code, using r²SCAN, a meta-GGA functional, with spin. DFT starts from a learned potential's guess (PET-MAD or PET-OMat) where that lies near the starting structure, and from the starting structure too where the guess goes far. A few collinear magnetic orders are tried wherever a moment survives, and the relaxation keeps the starting symmetry unless such an order lowers it. All this is at 0 K, for perfectly ordered crystals, without zero-point energy, spin–orbit coupling, a Hubbard U or long-range dispersion forces. ABINIT's PAW files are the JTH set, which was made with PBE.", "caveats": ["Spin–orbit coupling, which is left out, may narrow this gap. In our tests on 186 insulators with lead, pooled over methods from PBE and r²SCAN to hybrids and G₀W₀, it took 0.3 eV off the gap in the median, and up to 1.4.", "With this program's PAW files, the formation energies of some oxides, nitrides and fluorides lay 0.04 to 0.07 eV per atom from another program's in tests."]}, "structure": {"cell": {"a": 16.48, "b": 8.953, "c": 21.557, "beta": 98.19}, "sites": [["Pb", "8f", 0.0317, 0.1527, 0.9476], ["Pb", "8f", 0.0385, 0.2394, 0.1139], ["Pb", "8f", 0.1112, 0.4611, 0.5147], ["Pb", "8f", 0.1152, 0.3677, 0.6818], ["Pb", "8f", 0.1423, 0.2314, 0.2829], ["Pb", "8f", 0.1888, 0.0653, 0.5773], ["Pb", "8f", 0.2314, 0.1678, 0.8544], ["B", "8f", 0.2173, 0.0037, 0.7144], ["O", "8f", 0.0154, 0.3467, 0.0187], ["O", "8f", 0.065, 0.0445, 0.0495], ["O", "8f", 0.1021, 0.2614, 0.5884], ["O", "8f", 0.1424, 0.4223, 0.1233], ["O", "8f", 0.1901, 0.1072, 0.172], ["O", "8f", 0.2292, 0.031, 0.2777], ["O", "8f", 0.2315, 0.146, 0.6944], ["Br", "4c", 0.25, 0.25, 0], ["Br", "4e", 0, 0.965, 0.25], ["Br", "8f", 0.074, 0.4628, 0.8488], ["Br", "8f", 0.1693, 0.1398, 0.4154]], "relaxed_in": "r²SCAN", "starting_structure": "a measured one from the Crystallography Open Database", "before_relaxation": {"space_group": "C2/c", "cell": {"a": 16.197, "b": 8.928, "c": 21.278, "beta": 97.88}, "sites": [["Pb", "8f", 0.0327, 0.1523, 0.9465], ["Pb", "8f", 0.0384, 0.2387, 0.1143], ["Pb", "8f", 0.1122, 0.4602, 0.5144], ["Pb", "8f", 0.1144, 0.3654, 0.6833], ["Pb", "8f", 0.1393, 0.2347, 0.2827], ["Pb", "8f", 0.1901, 0.0647, 0.5756], ["Pb", "8f", 0.2295, 0.1655, 0.8533], ["B", "8f", 0.2165, 0.0036, 0.716], ["O", "8f", 0.0158, 0.3455, 0.0181], ["O", "8f", 0.066, 0.0442, 0.0491], ["O", "8f", 0.1024, 0.2611, 0.5892], ["O", "8f", 0.1428, 0.4212, 0.1253], ["O", "8f", 0.1899, 0.1037, 0.1706], ["O", "8f", 0.2286, 0.0388, 0.279], ["O", "8f", 0.2336, 0.1463, 0.6986], ["Br", "4c", 0.25, 0.25, 0], ["Br", "4e", 0, 0.9516, 0.25], ["Br", "8f", 0.0765, 0.4611, 0.8505], ["Br", "8f", 0.1693, 0.1418, 0.417]]}}, "values": {"volume_Å3_per_atom": 21.86, "density_g_per_cm3": 7.65, "formation_energy_eV_per_atom": -1.453, "band_gap_eV": 2.29, "least_direct_gap_eV": 2.33, "magnetic_order": "none"}, "measured": ["Measured at an unlisted temperature: a = 16.197 Å, b = 8.928 Å, c = 21.278 Å and β = 97.88° (Dong et al., Inorganic Chemistry, 2013; COD 4336254). The relaxed volume is 3.3% larger. In the measured cell, the relaxed fractional coordinates put every atom within 0.12 Å of its measured place."], "notes_on_the_results": {"notes": ["Relaxed Pb₇O₄(BO₃)Br₃: space group C2/c, 72 atoms in the primitive cell, 21.86 Å³ per atom, 7.65 g/cm³", "Neighbours: Pb1 has 4 O (1 at 2.36, 2 at 2.39 and 1 at 2.43 Å), 3 Br (1 at 3.60, 1 at 3.63 and 1 at 3.72 Å) and 7 Pb at 3.65 to 3.93 Å [1 more Br at 4.35 Å]. Pb2 has 4 O (3 at 2.25 to 2.36 and 1 at 2.88 Å), 3 Br (1 at 3.41, 1 at 3.51 and 1 at 3.95 Å) and 9 Pb at 3.65 to 3.97 Å [1 more Br at 4.54 Å]. Pb3 has 4 O (2 at 2.34, 1 at 2.41 and 1 at 2.55 Å) and 2 Br at 3.50 and 3.61 Å [2 more Br at 3.79 to 3.82 Å]. Pb4 has 4 O (2 at 2.21 to 2.34 and 2 at 2.74 to 2.75 Å, the nearest two 82° apart), 3 Br (1 at 3.21, 1 at 3.85 and 1 at 3.93 Å) and 6 Pb at 3.69 to 4.06 Å [1 more Br at 4.37 Å]. Pb5 has 3 O (1 at 2.31, 1 at 2.34 and 1 at 2.85 Å, the nearest two 81° apart) and 3 Br (1 at 2.94 and 2 at 3.35 Å). Pb6 has 4 O at 2.27 to 2.63 Å and 3 Br (1 at 3.50 and 2 at 3.52 Å) [1 more Br at 4.11 Å]. Pb7 has 3 O (1 at 2.22, 1 at 2.43 and 1 at 2.50 Å) and 3 Br (1 at 3.20, 1 at 3.28 and 1 at 3.69 Å) [1 more O at 3.45 Å]. B has 3 O (1 at 1.37, 1 at 1.38 and 1 at 1.39 Å). O1, O2 and O3 have 4 Pb at 2.21 to 2.43 Å. O4 has 4 Pb at 2.22 to 2.55 Å. O5 has 1 B at 1.38 Å and 4 Pb at 2.50 to 2.88 Å. O6 has 1 B at 1.39 Å and 3 Pb (1 at 2.31, 1 at 2.43 and 1 at 2.74 Å). O7 has 1 B at 1.37 Å and 3 Pb (1 at 2.34, 1 at 2.63 and 1 at 2.75 Å). Br1 has 8 Pb (2 at 3.20, 4 at 3.50 and 2 at 3.72 Å). Br2 has 6 Pb (2 at 3.35, 2 at 3.93 and 2 at 3.95 Å, the nearest two 89° apart). Br3 has 6 Pb at 3.21 to 3.69 Å. Br4 has 6 Pb at 2.94 to 3.60 Å. The shortest Pb–B distance is 2.94 Å.", "Formation energy: −1.453 eV per atom, from fcc Pb (space group Fm-3m), α-rhombohedral B (space group R-3m), O₂ molecules and solid Br₂ (space group Cmce).", "Magnetism: no moments survive from a start with parallel spins.", "Band gap (r²SCAN): 2.29 eV, indirect, from a point near k = (0.13, 0.4, 0) to Γ. At their nearest, the two edges' k-points lie 0.29 Å⁻¹ apart. The least direct gap is 2.33 eV, at Γ. Spin–orbit coupling, which is left out, may narrow this gap. In our tests on 186 insulators with lead, pooled over methods from PBE and r²SCAN to hybrids and G₀W₀, it took 0.3 eV off the gap in the median, and up to 1.4. Here k is in the reciprocal axes of the conventional cell."]}, "run_times": {"this_calculation": ["The learned potential PET-MAD, first guess at the structure, which DFT may not use (72 atoms): 17 s on 4 vCPUs (AMD EPYC).", "ABINIT, r²SCAN single point (72 atoms, 4 k-points, spin-polarised, light settings): 50 min on 32 vCPUs (AMD EPYC).", "The learned potential PET-OMat, finite-difference Hessian to precondition DFT's relaxation, 2 runs (72 atoms): 20 to 27 s each on 4 vCPUs.", "ABINIT, r²SCAN relaxation (72 atoms, 4 k-points, 5 steps): 4.9 h on 16 vCPUs (Intel Xeon).", "ABINIT, r²SCAN relaxation (72 atoms, 15 k-points, 3 steps): 1.9 h on 32 vCPUs (AMD EPYC).", "ABINIT, r²SCAN single point with band energies (72 atoms, 9 k-points, bands at 45 k-points): 4.7 h on 32 vCPUs (AMD EPYC).", "Together these used 317 vCPU-hours."]}}